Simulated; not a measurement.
{"series": "dissociative adsorption, as the crystal changes (reaction: BH₃(g) → BH₂* + H*; face: (001)-2×1; cover of the other sites: none; strain: that of growth on Si; at the two atoms of one dimer (bare Ge and bare Ge))", "what_changes": "the crystal", "about": "These values are gathered from the members' own records, and the series may have further members that aren't given here. A pair of members is compared in the methods that have both. The methods disagree on it if two put it in opposite orders, each by more than any stated margin, and it's otherwise too close to tell if one is within that margin. Signs are counted likewise. A percentage is null where the mean size is within the margin. Agreement between methods doesn't show that they're right.", "quantities": [{"quantity": "the barrier from the lowest earlier minimum on the surface to the saddle, in eV", "methods_and_checks": ["Plane-wave PAW DFT on slabs in the DFT code, with no zero-point terms. A learned potential proposed the structures, r²SCAN+rVV10 converged them, and any other method is a single point on those. This sort of step missed our check against measurements. Against 3 measured activation energies of hydrides' and HCl's sticking on Si(001) and Ge(001), with zero-point terms added and the lowest of our mechanisms for each, r²SCAN+rVV10 was off by 0.33 eV on average (98% of their mean size), and too low in each. On the same structures the error was 0.26 eV (77%) in HSE06-D3(BJ), 0.21 eV (62%) in rev-vdW-DF2, 0.19 eV (57%) in RPBE. An apparent activation energy of sticking is only a rough measure of the saddle's energy from the gas. RPBE has no dispersion term, so can put a state that dispersion binds, as it does a large adsorbed molecule, far too high. The methods' agreement is therefore also counted without it."], "members": [{"member": "Si", "note": "Its own record lists a doubt. In its lowest product a fragment is also bonded to a further atom of the surface, and other members may have missed such a form.", "r²SCAN+rVV10": 0.1, "HSE06-D3(BJ)": 0.1, "rev-vdW-DF2": 0.14, "RPBE": 0.15}, {"member": "Si₀.₅Ge₀.₅", "note": "Its own record lists a doubt. In its lowest product a fragment is also bonded to a further atom of the surface, and other members may have missed such a form.", "r²SCAN+rVV10": 0.13, "HSE06-D3(BJ)": 0.13, "rev-vdW-DF2": 0.19, "RPBE": 0.2}, {"member": "Si₀.₇₅Ge₀.₂₅", "note": "Its own record lists a doubt. In its lowest product a fragment is also bonded to a further atom of the surface, and other members may have missed such a form.", "r²SCAN+rVV10": 0.12, "HSE06-D3(BJ)": 0.13, "rev-vdW-DF2": 0.17, "RPBE": 0.18}], "agreement": {"margin": 0.03, "all methods but RPBE": {"on_each_member's_sign": {"agree": 3, "disagree": 0}, "on_each_pair's_order": {"agree": 0, "disagree": 0, "too_close_to_tell": 3}}, "all methods": {"on_each_member's_sign": {"agree": 3, "disagree": 0}, "on_each_pair's_order": {"agree": 0, "disagree": 0, "too_close_to_tell": 3}}, "HSE06-D3(BJ) against r²SCAN+rVV10": {"on_each_member's_sign": {"agree": 3, "disagree": 0}, "on_each_pair's_order": {"agree": 0, "disagree": 0, "too_close_to_tell": 3}, "mean_difference": 0.00333, "mean_absolute_difference_as_percent_of_the_mean_size": 2.9, "mean_absolute_difference_in_changes_between_members_as_percent_of_their_mean_size": null}, "rev-vdW-DF2 against r²SCAN+rVV10": {"on_each_member's_sign": {"agree": 3, "disagree": 0}, "on_each_pair's_order": {"agree": 0, "disagree": 0, "too_close_to_tell": 3}, "mean_difference": 0.05, "mean_absolute_difference_as_percent_of_the_mean_size": 42.9, "mean_absolute_difference_in_changes_between_members_as_percent_of_their_mean_size": null}, "RPBE against r²SCAN+rVV10": {"on_each_member's_sign": {"agree": 3, "disagree": 0}, "on_each_pair's_order": {"agree": 0, "disagree": 0, "too_close_to_tell": 3}, "mean_difference": 0.06, "mean_absolute_difference_as_percent_of_the_mean_size": 51.4, "mean_absolute_difference_in_changes_between_members_as_percent_of_their_mean_size": null}}}, {"quantity": "the largest rise on the whole way from the reactants to the products, any desorption included, in eV", "methods_and_checks": ["Plane-wave PAW DFT on slabs in the DFT code, with no zero-point terms. A learned potential proposed the structures, r²SCAN+rVV10 converged them, and any other method is a single point on those. This sort of step missed our check against measurements. Against 3 measured activation energies of hydrides' and HCl's sticking on Si(001) and Ge(001), with zero-point terms added and the lowest of our mechanisms for each, r²SCAN+rVV10 was off by 0.33 eV on average (98% of their mean size), and too low in each. On the same structures the error was 0.26 eV (77%) in HSE06-D3(BJ), 0.21 eV (62%) in rev-vdW-DF2, 0.19 eV (57%) in RPBE. An apparent activation energy of sticking is only a rough measure of the saddle's energy from the gas. RPBE has no dispersion term, so can put a state that dispersion binds, as it does a large adsorbed molecule, far too high. The methods' agreement is therefore also counted without it."], "members": [{"member": "Si", "note": "Its own record lists a doubt. In its lowest product a fragment is also bonded to a further atom of the surface, and other members may have missed such a form.", "r²SCAN+rVV10": 0.1, "HSE06-D3(BJ)": 0.1, "rev-vdW-DF2": 0.14, "RPBE": 0.15}, {"member": "Si₀.₅Ge₀.₅", "note": "Its own record lists a doubt. In its lowest product a fragment is also bonded to a further atom of the surface, and other members may have missed such a form.", "r²SCAN+rVV10": 0.13, "HSE06-D3(BJ)": 0.13, "rev-vdW-DF2": 0.19, "RPBE": 0.2}, {"member": "Si₀.₇₅Ge₀.₂₅", "note": "Its own record lists a doubt. In its lowest product a fragment is also bonded to a further atom of the surface, and other members may have missed such a form.", "r²SCAN+rVV10": 0.12, "HSE06-D3(BJ)": 0.13, "rev-vdW-DF2": 0.17, "RPBE": 0.18}], "agreement": {"margin": 0.03, "all methods but RPBE": {"on_each_member's_sign": {"agree": 3, "disagree": 0}, "on_each_pair's_order": {"agree": 0, "disagree": 0, "too_close_to_tell": 3}}, "all methods": {"on_each_member's_sign": {"agree": 3, "disagree": 0}, "on_each_pair's_order": {"agree": 0, "disagree": 0, "too_close_to_tell": 3}}, "HSE06-D3(BJ) against r²SCAN+rVV10": {"on_each_member's_sign": {"agree": 3, "disagree": 0}, "on_each_pair's_order": {"agree": 0, "disagree": 0, "too_close_to_tell": 3}, "mean_difference": 0.00333, "mean_absolute_difference_as_percent_of_the_mean_size": 2.9, "mean_absolute_difference_in_changes_between_members_as_percent_of_their_mean_size": null}, "rev-vdW-DF2 against r²SCAN+rVV10": {"on_each_member's_sign": {"agree": 3, "disagree": 0}, "on_each_pair's_order": {"agree": 0, "disagree": 0, "too_close_to_tell": 3}, "mean_difference": 0.05, "mean_absolute_difference_as_percent_of_the_mean_size": 42.9, "mean_absolute_difference_in_changes_between_members_as_percent_of_their_mean_size": null}, "RPBE against r²SCAN+rVV10": {"on_each_member's_sign": {"agree": 3, "disagree": 0}, "on_each_pair's_order": {"agree": 0, "disagree": 0, "too_close_to_tell": 3}, "mean_difference": 0.06, "mean_absolute_difference_as_percent_of_the_mean_size": 51.4, "mean_absolute_difference_in_changes_between_members_as_percent_of_their_mean_size": null}}}, {"quantity": "the saddle's energy from the gas, in eV", "methods_and_checks": ["Plane-wave PAW DFT on slabs in the DFT code, with no zero-point terms. A learned potential proposed the structures, r²SCAN+rVV10 converged them, and any other method is a single point on those. This sort of step missed our check against measurements. Against 3 measured activation energies of hydrides' and HCl's sticking on Si(001) and Ge(001), with zero-point terms added and the lowest of our mechanisms for each, r²SCAN+rVV10 was off by 0.33 eV on average (98% of their mean size), and too low in each. On the same structures the error was 0.26 eV (77%) in HSE06-D3(BJ), 0.21 eV (62%) in rev-vdW-DF2, 0.19 eV (57%) in RPBE. An apparent activation energy of sticking is only a rough measure of the saddle's energy from the gas. RPBE has no dispersion term, so can put a state that dispersion binds, as it does a large adsorbed molecule, far too high. The methods' agreement is therefore also counted without it."], "members": [{"member": "Si", "note": "Its own record lists a doubt. In its lowest product a fragment is also bonded to a further atom of the surface, and other members may have missed such a form.", "r²SCAN+rVV10": -1.42, "HSE06-D3(BJ)": -1.39, "rev-vdW-DF2": -1.12, "RPBE": -0.77}, {"member": "Si₀.₅Ge₀.₅", "note": "Its own record lists a doubt. In its lowest product a fragment is also bonded to a further atom of the surface, and other members may have missed such a form.", "r²SCAN+rVV10": -1.33, "HSE06-D3(BJ)": -1.29, "rev-vdW-DF2": -1.0, "RPBE": -0.66}, {"member": "Si₀.₇₅Ge₀.₂₅", "note": "Its own record lists a doubt. In its lowest product a fragment is also bonded to a further atom of the surface, and other members may have missed such a form.", "r²SCAN+rVV10": -1.4, "HSE06-D3(BJ)": -1.36, "rev-vdW-DF2": -1.1, "RPBE": -0.75}], "agreement": {"margin": 0.03, "all methods but RPBE": {"on_each_member's_sign": {"agree": 3, "disagree": 0}, "on_each_pair's_order": {"agree": 2, "disagree": 0, "too_close_to_tell": 1}}, "all methods": {"on_each_member's_sign": {"agree": 3, "disagree": 0}, "on_each_pair's_order": {"agree": 2, "disagree": 0, "too_close_to_tell": 1}}, "HSE06-D3(BJ) against r²SCAN+rVV10": {"on_each_member's_sign": {"agree": 3, "disagree": 0}, "on_each_pair's_order": {"agree": 2, "disagree": 0, "too_close_to_tell": 1}, "mean_difference": 0.0367, "mean_absolute_difference_as_percent_of_the_mean_size": 2.7, "mean_absolute_difference_in_changes_between_members_as_percent_of_their_mean_size": 11.1}, "rev-vdW-DF2 against r²SCAN+rVV10": {"on_each_member's_sign": {"agree": 3, "disagree": 0}, "on_each_pair's_order": {"agree": 2, "disagree": 0, "too_close_to_tell": 1}, "mean_difference": 0.31, "mean_absolute_difference_as_percent_of_the_mean_size": 22.4, "mean_absolute_difference_in_changes_between_members_as_percent_of_their_mean_size": 33.3}, "RPBE against r²SCAN+rVV10": {"on_each_member's_sign": {"agree": 3, "disagree": 0}, "on_each_pair's_order": {"agree": 2, "disagree": 0, "too_close_to_tell": 1}, "mean_difference": 0.657, "mean_absolute_difference_as_percent_of_the_mean_size": 47.5, "mean_absolute_difference_in_changes_between_members_as_percent_of_their_mean_size": 22.2}}}, {"quantity": "the adsorption energy, in eV", "methods_and_checks": ["Plane-wave PAW DFT on slabs in the DFT code, with no zero-point terms. A learned potential proposed the structures, r²SCAN+rVV10 converged them, and any other method is a single point on those. This sort of step missed our check against measurements. Against 3 measured activation energies of hydrides' and HCl's sticking on Si(001) and Ge(001), with zero-point terms added and the lowest of our mechanisms for each, r²SCAN+rVV10 was off by 0.33 eV on average (98% of their mean size), and too low in each. On the same structures the error was 0.26 eV (77%) in HSE06-D3(BJ), 0.21 eV (62%) in rev-vdW-DF2, 0.19 eV (57%) in RPBE. An apparent activation energy of sticking is only a rough measure of the saddle's energy from the gas. RPBE has no dispersion term, so can put a state that dispersion binds, as it does a large adsorbed molecule, far too high. The methods' agreement is therefore also counted without it."], "members": [{"member": "Si", "note": "Its own record lists a doubt. In its lowest product a fragment is also bonded to a further atom of the surface, and other members may have missed such a form.", "r²SCAN+rVV10": -1.52, "HSE06-D3(BJ)": -1.49, "rev-vdW-DF2": -1.25, "RPBE": -0.92}, {"member": "Si₀.₅Ge₀.₅", "note": "Its own record lists a doubt. In its lowest product a fragment is also bonded to a further atom of the surface, and other members may have missed such a form.", "r²SCAN+rVV10": -1.46, "HSE06-D3(BJ)": -1.42, "rev-vdW-DF2": -1.19, "RPBE": -0.86}, {"member": "Si₀.₇₅Ge₀.₂₅", "note": "Its own record lists a doubt. In its lowest product a fragment is also bonded to a further atom of the surface, and other members may have missed such a form.", "r²SCAN+rVV10": -1.52, "HSE06-D3(BJ)": -1.49, "rev-vdW-DF2": -1.26, "RPBE": -0.93}], "agreement": {"margin": 0.03, "all methods but RPBE": {"on_each_member's_sign": {"agree": 3, "disagree": 0}, "on_each_pair's_order": {"agree": 2, "disagree": 0, "too_close_to_tell": 1}}, "all methods": {"on_each_member's_sign": {"agree": 3, "disagree": 0}, "on_each_pair's_order": {"agree": 2, "disagree": 0, "too_close_to_tell": 1}}, "HSE06-D3(BJ) against r²SCAN+rVV10": {"on_each_member's_sign": {"agree": 3, "disagree": 0}, "on_each_pair's_order": {"agree": 2, "disagree": 0, "too_close_to_tell": 1}, "mean_difference": 0.0333, "mean_absolute_difference_as_percent_of_the_mean_size": 2.2, "mean_absolute_difference_in_changes_between_members_as_percent_of_their_mean_size": 16.7}, "rev-vdW-DF2 against r²SCAN+rVV10": {"on_each_member's_sign": {"agree": 3, "disagree": 0}, "on_each_pair's_order": {"agree": 2, "disagree": 0, "too_close_to_tell": 1}, "mean_difference": 0.267, "mean_absolute_difference_as_percent_of_the_mean_size": 17.8, "mean_absolute_difference_in_changes_between_members_as_percent_of_their_mean_size": 16.7}, "RPBE against r²SCAN+rVV10": {"on_each_member's_sign": {"agree": 3, "disagree": 0}, "on_each_pair's_order": {"agree": 2, "disagree": 0, "too_close_to_tell": 1}, "mean_difference": 0.597, "mean_absolute_difference_as_percent_of_the_mean_size": 39.8, "mean_absolute_difference_in_changes_between_members_as_percent_of_their_mean_size": 16.7}}}, {"quantity": "the reaction energy, in eV", "methods_and_checks": ["Plane-wave PAW DFT on slabs in the DFT code, with no zero-point terms. A learned potential proposed the structures, r²SCAN+rVV10 converged them, and any other method is a single point on those. This sort of step missed our check against measurements. Against 3 measured activation energies of hydrides' and HCl's sticking on Si(001) and Ge(001), with zero-point terms added and the lowest of our mechanisms for each, r²SCAN+rVV10 was off by 0.33 eV on average (98% of their mean size), and too low in each. On the same structures the error was 0.26 eV (77%) in HSE06-D3(BJ), 0.21 eV (62%) in rev-vdW-DF2, 0.19 eV (57%) in RPBE. An apparent activation energy of sticking is only a rough measure of the saddle's energy from the gas. RPBE has no dispersion term, so can put a state that dispersion binds, as it does a large adsorbed molecule, far too high. The methods' agreement is therefore also counted without it."], "members": [{"member": "Si", "note": "Its own record lists a doubt. In its lowest product a fragment is also bonded to a further atom of the surface, and other members may have missed such a form.", "r²SCAN+rVV10": -1.86, "HSE06-D3(BJ)": -1.78, "rev-vdW-DF2": -1.57, "RPBE": -1.15}, {"member": "Si₀.₅Ge₀.₅", "note": "Its own record lists a doubt. In its lowest product a fragment is also bonded to a further atom of the surface, and other members may have missed such a form.", "r²SCAN+rVV10": -1.61, "HSE06-D3(BJ)": -1.59, "rev-vdW-DF2": -1.3, "RPBE": -0.91}, {"member": "Si₀.₇₅Ge₀.₂₅", "note": "Its own record lists a doubt. In its lowest product a fragment is also bonded to a further atom of the surface, and other members may have missed such a form.", "r²SCAN+rVV10": -1.74, "HSE06-D3(BJ)": -1.64, "rev-vdW-DF2": -1.45, "RPBE": -1.03}], "agreement": {"margin": 0.03, "all methods but RPBE": {"on_each_member's_sign": {"agree": 3, "disagree": 0}, "on_each_pair's_order": {"agree": 3, "disagree": 0}}, "all methods": {"on_each_member's_sign": {"agree": 3, "disagree": 0}, "on_each_pair's_order": {"agree": 3, "disagree": 0}}, "HSE06-D3(BJ) against r²SCAN+rVV10": {"on_each_member's_sign": {"agree": 3, "disagree": 0}, "on_each_pair's_order": {"agree": 3, "disagree": 0}, "mean_difference": 0.0667, "mean_absolute_difference_as_percent_of_the_mean_size": 3.8, "mean_absolute_difference_in_changes_between_members_as_percent_of_their_mean_size": 32.0}, "rev-vdW-DF2 against r²SCAN+rVV10": {"on_each_member's_sign": {"agree": 3, "disagree": 0}, "on_each_pair's_order": {"agree": 3, "disagree": 0}, "mean_difference": 0.297, "mean_absolute_difference_as_percent_of_the_mean_size": 17.1, "mean_absolute_difference_in_changes_between_members_as_percent_of_their_mean_size": 8.0}, "RPBE against r²SCAN+rVV10": {"on_each_member's_sign": {"agree": 3, "disagree": 0}, "on_each_pair's_order": {"agree": 3, "disagree": 0}, "mean_difference": 0.707, "mean_absolute_difference_as_percent_of_the_mean_size": 40.7, "mean_absolute_difference_in_changes_between_members_as_percent_of_their_mean_size": 4.0}}}]}